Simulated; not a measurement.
{"material": "amorphous Mg₀.₇Y₀.₃O₀.₈₄N₀.₂₁ on 4H-SiC", "family": "amorphous insulators on GaN and silicon carbide", "design": {"channel": "4H-SiC", "host": "Mg", "guest": "Y", "share": 0.3, "nitrogen": 0.2}, "what": "one cell of amorphous Mg₀.₇Y₀.₃O₀.₈₄N₀.₂₁", "formula": "Mg42Y18N12O51", "method": "Quenched from the melt with the learned potential PET-MAD, which also gave the vibrations, and relaxed with its cell in r²SCAN (our DFT code). The gap with vibrations is from one snapshot, so its difference from the gap at rest is noisy. A gap is at Γ. It passes over one filled level for every 20 anions, and up to as many empty ones that are spread over fewer than ten atoms. The optical permittivity is from r²SCAN in VASP.", "check_against_measurements": {"summary": "Barriers for holes were compared with 18 photoemission values from three groups, mostly of simple oxides on GaN. A change of insulator within one group's values was 0.63 eV off, against 1.03 eV for predicting no change, but among the metal oxides alone it was hardly better than predicting no change. Barriers for electrons failed the same check (1.6 eV off, no better than no change), and oxynitrides, the interface's own dipole and the other properties are unchecked.", "properties": {"barrier for holes": {"bar": "missed, with an error in a change of 0.63 eV, where 0.5 was allowed and predicting no change gives 1.03", "least_change_taken_as_resolved": "0.65 eV"}}, "failed": {"barrier for electrons": "an error in a change of 1.63 eV, against a bar of 0.50 and 1.60 for predicting no change"}}, "known_limit": "Against 12 measured cases on GaN and SiC, ten of this method's conduction edges were within about 0.8 eV, as often high as low. MgO's was about 3 eV too low, and that of an oxide of Al and Ti 1.5 eV too high. So a change in the barrier for electrons between insulators was no better than predicting none.", "caveats": ["By our own rule, a cell is partly crystallised if its cations' strongest Bragg peak is over half a perfect crystal's. Glassy ones have 0.15 to 0.4 of it, and some lie between.", "The hybrid's gaps of these glasses can miss those of real films by about 2 eV either way. Silica's is 9.9 eV against a measured 8.9 (Afanas'ev and Stesmans, 2000), and MgO's barriers on GaN are 2.3 eV for holes and 0.1 for electrons, against a measured 1.2 and 2.8 (Supardan and colleagues, 2019)."], "quench_ps": 13.8, "partly_crystallised": false, "density_g_cm3": 3.744, "optical_permittivity_zz": 3.789, "gap_ev": {"r2scan": 2.601, "hse06": 3.333, "dielectric_dependent_pbe0": 4.159, "dielectric_dependent_pbe0_with_vibrations": 4.149}, "cations": {"Mg": {"anions_around": 4.119, "median_bond_angstrom": 2.005}, "Y": {"anions_around": 6.167, "median_bond_angstrom": 2.333}}, "largest_force_left_ev_angstrom": 0.022, "structure_from_learned_potential": {"lattice_angstrom": [[11.684, 0.0, 0.0], [0.0, 11.684, 0.0], [0.0, 0.0, 11.684]], "sites_fractional": [["O", 0.4227, 0.952, 0.368], ["Y", 0.8847, 0.2799, 0.6151], ["O", 0.6337, 0.4848, 0.3534], ["Mg", 0.3802, 0.338, 0.9562], ["Y", 0.0132, 0.9782, 0.1016], ["Mg", 0.2856, 0.5083, 0.3744], ["Mg", 0.7021, 0.2939, 0.0245], ["O", 0.4948, 0.2403, 0.4379], ["N", 0.7138, 0.3305, 0.5392], ["Y", 0.1505, 0.2826, 0.7207], ["Mg", 0.492, 0.9386, 0.962], ["Mg", 0.5325, 0.0766, 0.3886], ["Y", 0.2893, 0.7839, 0.0176], ["Mg", 0.076, 0.915, 0.8355], ["O", 0.2278, 0.8578, 0.5769], ["O", 0.2208, 0.6202, 0.937], ["Mg", 0.9071, 0.7224, 0.422], ["O", 0.9801, 0.925, 0.5238], ["Mg", 0.8274, 0.0306, 0.5126], ["O", 0.529, 0.3108, 0.0624], ["O", 0.8617, 0.5822, 0.332], ["Mg", 0.6218, 0.1926, 0.5649], ["Mg", 0.5655, 0.4962, 0.013], ["Y", 0.2675, 0.026, 0.2486], ["Mg", 0.272, 0.3414, 0.221], ["Mg", 0.9138, 0.6655, 0.1943], ["Mg", 0.0531, 0.9194, 0.3719], ["Y", 0.5471, 0.3131, 0.2519], ["O", 0.4585, 0.7941, 0.8823], ["O", 0.3319, 0.3316, 0.6111], ["Y", 0.0338, 0.4789, 0.3248], ["O", 0.6353, 0.8863, 0.0387], ["Mg", 0.0324, 0.0501, 0.6345], ["O", 0.7706, 0.762, 0.8054], ["O", 0.046, 0.7659, 0.7606], ["O", 0.5679, 0.2259, 0.7229], ["O", 0.4058, 0.4406, 0.2688], ["Mg", 0.7613, 0.8321, 0.1525], ["O", 0.0425, 0.6494, 0.4961], ["O", 0.6732, 0.555, 0.1279], ["N", 0.7381, 0.4341, 0.9155], ["O", 0.0694, 0.3145, 0.2197], ["Mg", 0.7663, 0.4737, 0.2354], ["Mg", 0.8113, 0.5589, 0.0181], ["Mg", 0.3851, 0.5942, 0.8823], ["Mg", 0.4033, 0.2129, 0.7097], ["O", 0.2095, 0.858, 0.3371], ["Mg", 0.1119, 0.617, 0.8077], ["O", 0.1354, 0.483, 0.698], ["O", 0.44, 0.7125, 0.267], ["O", 0.3631, 0.1969, 0.2158], ["O", 0.8622, 0.0807, 0.6761], ["O", 0.7875, 0.7158, 0.5379], ["Y", 0.3503, 0.7685, 0.434], ["Mg", 0.2894, 0.5041, 0.6342], ["O", 0.8646, 0.5091, 0.671], ["Mg", 0.3683, 0.5839, 0.1834], ["Mg", 0.7624, 0.9983, 0.0018], ["Mg", 0.6296, 0.801, 0.8815], ["O", 0.9772, 0.7916, 0.285], ["O", 0.9334, 0.4933, 0.1406], ["O", 0.3884, 0.0429, 0.6754], ["N", 0.9434, 0.3861, 0.4618], ["Y", 0.1194, 0.5145, 0.0509], ["O", 0.2402, 0.8899, 0.8742], ["Mg", 0.6034, 0.1223, 0.8475], ["O", 0.9783, 0.5728, 0.9123], ["O", 0.9682, 0.3104, 0.7823], ["O", 0.0751, 0.0499, 0.2706], ["O", 0.2986, 0.2518, 0.8362], ["O", 0.9727, 0.1941, 0.0393], ["O", 0.3416, 0.6377, 0.7282], ["Mg", 0.8015, 0.9332, 0.7671], ["O", 0.8292, 0.9877, 0.1544], ["N", 0.4828, 0.8141, 0.5836], ["O", 0.4358, 0.6081, 0.04], ["Mg", 0.7644, 0.1105, 0.2445], ["Mg", 0.0736, 0.7879, 0.5939], ["Y", 0.5164, 0.4375, 0.4948], ["O", 0.1868, 0.077, 0.0652], ["Mg", 0.5438, 0.969, 0.6523], ["O", 0.2399, 0.1145, 0.4291], ["O", 0.4625, 0.0989, 0.9391], ["N", 0.1059, 0.0874, 0.7882], ["O", 0.8683, 0.1392, 0.3918], ["Y", 0.0665, 0.2056, 0.3871], ["Mg", 0.4735, 0.1389, 0.101], ["Mg", 0.9129, 0.7537, 0.9023], ["O", 0.5877, 0.0966, 0.2284], ["Mg", 0.9193, 0.3125, 0.1423], ["Mg", 0.3203, 0.2573, 0.4584], ["Mg", 0.8027, 0.2904, 0.3873], ["Mg", 0.0143, 0.5142, 0.5883], ["N", 0.6498, 0.0206, 0.5155], ["O", 0.2074, 0.3613, 0.3857], ["N", 0.1885, 0.5775, 0.2273], ["Mg", 0.1278, 0.2285, 0.0826], ["Mg", 0.4792, 0.6472, 0.6249], ["Y", 0.7738, 0.5136, 0.4964], ["N", 0.6725, 0.7909, 0.2938], ["Mg", 0.1372, 0.7461, 0.2417], ["N", 0.9151, 0.9454, 0.9132], ["N", 0.6158, 0.5461, 0.6278], ["Y", 0.5233, 0.8803, 0.2177], ["Y", 0.2659, 0.0755, 0.8974], ["O", 0.1266, 0.8239, 0.0931], ["Mg", 0.894, 0.4528, 0.8279], ["Y", 0.3405, 0.8257, 0.7259], ["O", 0.7359, 0.1518, 0.9419], ["O", 0.0591, 0.2026, 0.5746], ["Y", 0.9309, 0.1419, 0.8677], ["Mg", 0.7587, 0.6486, 0.6896], ["O", 0.3865, 0.9352, 0.0985], ["O", 0.8463, 0.7217, 0.0578], ["Mg", 0.5992, 0.6346, 0.2606], ["Mg", 0.3055, 0.0016, 0.5307], ["Y", 0.6243, 0.4083, 0.762], ["O", 0.2343, 0.3607, 0.0522], ["N", 0.3763, 0.5749, 0.4979], ["O", 0.6322, 0.9615, 0.8022], ["Y", 0.6484, 0.8251, 0.4766], ["O", 0.4738, 0.4505, 0.8679], ["N", 0.7571, 0.2963, 0.2115]]}, "structure_after_r2scan": {"lattice_angstrom": [[11.605, 0.108, 0.114], [0.108, 11.502, -0.08], [0.114, -0.08, 11.983]], "sites_fractional": [["O", 0.4258, 0.9518, 0.372], ["Y", 0.8863, 0.2818, 0.6163], ["O", 0.6339, 0.4834, 0.3606], ["Mg", 0.3781, 0.3399, 0.9553], ["Y", 0.0139, 0.9785, 0.1007], ["Mg", 0.2926, 0.5107, 0.3712], ["Mg", 0.7036, 0.2966, 0.0237], ["O", 0.4955, 0.2425, 0.4328], ["N", 0.7135, 0.3277, 0.5429], ["Y", 0.1504, 0.281, 0.7202], ["Mg", 0.4851, 0.9333, 0.9694], ["Mg", 0.5363, 0.0778, 0.3878], ["Y", 0.2853, 0.782, 0.0149], ["Mg", 0.0762, 0.9141, 0.8335], ["O", 0.2304, 0.862, 0.5712], ["O", 0.2214, 0.618, 0.9345], ["Mg", 0.9116, 0.7241, 0.4291], ["O", 0.9817, 0.9204, 0.5219], ["Mg", 0.8301, 0.0263, 0.5146], ["O", 0.5307, 0.3109, 0.0635], ["O", 0.8606, 0.5818, 0.3386], ["Mg", 0.6255, 0.1877, 0.5711], ["Mg", 0.5639, 0.4996, 0.015], ["Y", 0.266, 0.0272, 0.2476], ["Mg", 0.2672, 0.3465, 0.2183], ["Mg", 0.8993, 0.6717, 0.2059], ["Mg", 0.0534, 0.9208, 0.3707], ["Y", 0.5471, 0.3158, 0.251], ["O", 0.4578, 0.7941, 0.8749], ["O", 0.3343, 0.3299, 0.609], ["Y", 0.0367, 0.482, 0.3276], ["O", 0.6347, 0.8878, 0.0311], ["Mg", 0.0352, 0.0471, 0.6346], ["O", 0.7758, 0.7587, 0.807], ["O", 0.0619, 0.7677, 0.7501], ["O", 0.5677, 0.2246, 0.7255], ["O", 0.4053, 0.4431, 0.2592], ["Mg", 0.7524, 0.8361, 0.1455], ["O", 0.0473, 0.6443, 0.4939], ["O", 0.6682, 0.5463, 0.1357], ["N", 0.7376, 0.4395, 0.9168], ["O", 0.0711, 0.3115, 0.2236], ["Mg", 0.7671, 0.4718, 0.2414], ["Mg", 0.8106, 0.556, 0.0263], ["Mg", 0.3896, 0.6009, 0.8782], ["Mg", 0.4032, 0.2135, 0.7085], ["O", 0.2115, 0.8562, 0.3339], ["Mg", 0.1174, 0.6171, 0.806], ["O", 0.1347, 0.4819, 0.6959], ["O", 0.438, 0.7079, 0.2728], ["O", 0.3572, 0.197, 0.2108], ["O", 0.8636, 0.079, 0.6754], ["O", 0.7847, 0.7181, 0.5388], ["Y", 0.349, 0.767, 0.4365], ["Mg", 0.2884, 0.5045, 0.6306], ["O", 0.8664, 0.5084, 0.6705], ["Mg", 0.3671, 0.5868, 0.1797], ["Mg", 0.7636, 0.9999, 0.9993], ["Mg", 0.6292, 0.8052, 0.8724], ["O", 0.9777, 0.7899, 0.2924], ["O", 0.9295, 0.4931, 0.1439], ["O", 0.3882, 0.0446, 0.6703], ["N", 0.9437, 0.3836, 0.4607], ["Y", 0.1161, 0.521, 0.0511], ["O", 0.24, 0.8915, 0.8769], ["Mg", 0.6008, 0.1195, 0.8479], ["O", 0.9798, 0.5779, 0.912], ["O", 0.9669, 0.3119, 0.7812], ["O", 0.0745, 0.0501, 0.2683], ["O", 0.2988, 0.255, 0.8345], ["O", 0.9729, 0.201, 0.0355], ["O", 0.3386, 0.638, 0.727], ["Mg", 0.8073, 0.9312, 0.766], ["O", 0.8279, 0.9889, 0.1482], ["N", 0.4812, 0.8147, 0.5811], ["O", 0.4321, 0.6196, 0.0381], ["Mg", 0.7639, 0.1085, 0.2453], ["Mg", 0.0801, 0.7854, 0.5883], ["Y", 0.5215, 0.431, 0.5032], ["O", 0.184, 0.0742, 0.0626], ["Mg", 0.545, 0.9669, 0.6514], ["O", 0.2415, 0.1153, 0.4259], ["O", 0.4605, 0.0962, 0.9428], ["N", 0.1069, 0.0873, 0.7866], ["O", 0.8704, 0.1322, 0.3936], ["Y", 0.0663, 0.2074, 0.3898], ["Mg", 0.475, 0.1421, 0.1007], ["Mg", 0.9087, 0.7523, 0.9116], ["O", 0.586, 0.0952, 0.2287], ["Mg", 0.9203, 0.3113, 0.149], ["Mg", 0.3194, 0.2603, 0.4567], ["Mg", 0.8014, 0.2854, 0.3918], ["Mg", 0.0168, 0.5122, 0.5872], ["N", 0.6502, 0.019, 0.5136], ["O", 0.2077, 0.3673, 0.3859], ["N", 0.1888, 0.5748, 0.2243], ["Mg", 0.128, 0.2298, 0.0842], ["Mg", 0.4779, 0.6479, 0.6246], ["Y", 0.7751, 0.5124, 0.4983], ["N", 0.6724, 0.7896, 0.2887], ["Mg", 0.1363, 0.7449, 0.2409], ["N", 0.9161, 0.944, 0.9119], ["N", 0.6158, 0.5455, 0.6356], ["Y", 0.5167, 0.8764, 0.2209], ["Y", 0.2634, 0.0791, 0.8977], ["O", 0.1213, 0.8169, 0.0944], ["Mg", 0.8947, 0.4604, 0.8274], ["Y", 0.3339, 0.8303, 0.7224], ["O", 0.7339, 0.1529, 0.9377], ["O", 0.0619, 0.2007, 0.5749], ["Y", 0.9306, 0.1454, 0.8682], ["Mg", 0.7577, 0.6498, 0.6882], ["O", 0.3831, 0.9282, 0.1028], ["O", 0.8452, 0.7205, 0.0641], ["Mg", 0.5955, 0.6296, 0.2672], ["Mg", 0.3145, 0.0033, 0.5238], ["Y", 0.6257, 0.409, 0.7669], ["O", 0.2313, 0.3626, 0.0507], ["N", 0.3783, 0.5729, 0.4976], ["O", 0.6365, 0.9607, 0.7922], ["Y", 0.6446, 0.8252, 0.4712], ["O", 0.4748, 0.4516, 0.8732], ["N", 0.7585, 0.293, 0.2185]]}, "run_times": ["r²SCAN and HSE06 on the channel's crystal in our DFT code (8 atoms): 8 s on 16 vCPUs (Intel Xeon).", "melt, quench and vibrations of the glass with PET-MAD, 6 runs (123 atoms): 876 to 2,279 s each on 4 vCPUs (AMD EPYC, Intel Xeon).", "r²SCAN relaxation of the glass in our DFT code, 6 runs (123 atoms): 94 to 448 s each on 16 vCPUs (AMD EPYC, Intel Xeon).", "levels of the glass in our DFT code, once with HSE06 and twice with dielectric-dependent PBE0, 6 runs (123 atoms): 321 to 802 s each on 16 vCPUs (AMD EPYC, Intel Xeon).", "melt and quench of the insulator on the channel with PET-MAD, 10 runs (295 atoms): 813 to 1,459 s each on 16 vCPUs (AMD EPYC, Intel Xeon).", "r²SCAN relaxation of the stack in our DFT code, 10 runs (391 atoms): 237 to 589 s each on 16 vCPUs (AMD EPYC, Intel Xeon)."]}